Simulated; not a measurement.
{"formula": "Rb4Ge(P2S6)2", "space_group": "C2/c", "property": "the band gap in LAK, TASK, mTASK or HLE17, semilocal stand-ins for a hybrid", "method": {"name": "a meta-GGA made for gaps, starting from the crystal as relaxed in r²SCAN+rVV10", "program": "VASP 6.6.1", "settings": {"functional": "LAK"}, "run_in": "LAK", "in_general": "Each meta-GGA is self-consistent on the ground state's structure and magnetic order, without spin–orbit coupling. Against measured gaps, our mean signed errors for s–p semiconductors and for insulators over 4.5 eV were: TASK +0.1 and −0.5 eV, mTASK +0.4 and +0.5, LAK −0.2 and −2.4, HLE17 −0.3 and −1.7, and r²SCAN −0.6 and −2.5. All were low for oxides with empty d shells, and TASK averaged −0.7 in oxides and fluorides. VASP gives the levels, and our own scripts find the band edges. Any check in GPAW calls Libxc through a wrapper of our own for LAK and HLE17, and makes some of its PAW files afresh."}, "values": {"band_gap_in_LAK_in_eV": 2.66, "excess_of_the_least_direct_gap_over_the_band_gap_in_LAK_in_eV": 0.02}, "structure": {"cell": {"a": 12.175, "b": 7.989, "c": 23.532, "beta": 100.16}, "sites": [["Rb", "8f", 0.0913, 0.0756, 0.1874], ["Rb", "8f", 0.1873, 0.4783, 0.5479], ["Ge", "4e", 0, 0.5268, 0.25], ["P", "8f", 0.0913, 0.2959, 0.8726], ["P", "8f", 0.1483, 0.4357, 0.3843], ["S", "8f", 0.0442, 0.2997, 0.4204], ["S", "8f", 0.0693, 0.3414, 0.6809], ["S", "8f", 0.0705, 0.2141, 0.9484], ["S", "8f", 0.1425, 0.3686, 0.2936], ["S", "8f", 0.1843, 0.1656, 0.8267], ["S", "8f", 0.1938, 0.0624, 0.5779]], "relaxed_in": "r²SCAN+rVV10", "starting_structure": "a measured one from the Crystallography Open Database"}, "notes_on_the_results": {"notes": ["Band gap in LAK, by VASP, on the structure that r²SCAN+rVV10 gave: 2.66 eV, indirect, from a point near k = (0.47, 0, −0.47) to a point near k = (0, 0.08, 0). At their nearest, the two edges' k-points lie 0.27 Å⁻¹ apart. The least direct gap is 2.68 eV, at Γ. Here k is in the reciprocal axes of the conventional cell.", "Band gap in r²SCAN+rVV10 itself, by our DFT code in the ground state: 2.44 eV, indirect, from a point near k = (0.48, 0, −0.48) to a point near k = (0, 0.08, 0)."]}, "run_times": {"this_calculation": ["VASP, LAK ground state and band-edge search (42 atoms, 12 k-points): 40 min on 16 vCPUs (AMD EPYC)."]}}